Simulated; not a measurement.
{"formula": "O", "space_group": "Fmmm", "property": "a calculation that gave no result", "of": {"calculation": "magnetocrystalline anisotropy", "settings": {"functional": "r2SCAN", "self-consistent": false}}, "method": {"name": "magnetocrystalline anisotropy, for the crystal as relaxed in r²SCAN+rVV10", "program": "dft"}, "notes": ["The remaining notes are on the crystal's structure and ground state.", "Where the moments lie on non-metals, the gap in r²SCAN+rVV10 can be far narrower than a hybrid functional's.", "r²SCAN+rVV10 can choose the wrong magnetic order, or give one to a crystal that really has none."], "structure": {"cell": {"a": 3.349, "b": 4.435, "c": 7.37}, "sites": [["O", "8i", 0, 0, 0.0818]], "relaxed_in": "r²SCAN+rVV10", "starting_structure": "a calculated one from the Materials Project"}, "ground_state": {"method": "r²SCAN+rVV10", "program": "dft", "energy_above_hull_meV_per_atom": 0, "magnetic_order": "antiferromagnetic"}, "notes_on_the_results": {"notes": ["The anisotropy is not settled, since second variation couldn't be solved, and self-consistent runs alone aren't made for an order of so low a symmetry. The finest k-mesh has 180 points, with a smearing of 0.05 eV.", "The remaining notes are on the crystal's structure and ground state.", "The crystal's relaxation began in space group C2/m with 2 atoms in the primitive cell, and ended within 0.03 Å of the higher symmetry of space group Fmmm."]}, "run_times": {"this_calculation": ["r²SCAN single point with force-theorem magnetic anisotropy, stopped by an error (4 atoms, 180 k-points, spin-polarised): 9 s on 16 vCPUs (Intel Xeon).", "r²SCAN single point (4 atoms, 180 k-points, spin-polarised): 7 s on 4 vCPUs (Intel Xeon).", "pymatgen, Ewald sums of magnetic dipoles: 1 s on 4 vCPUs (AMD EPYC).", "Together these used 2.9 vCPU-minutes."]}}